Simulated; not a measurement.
{"formula": "Ba2Pd2Sn", "space_group": "Immm", "property": "orbital make-up of the electronic states", "method": {"name": "r²SCAN, with Löwdin's projections of the states", "program": "our DFT code", "known_error": "In our tests on 61 crystals, our DFT code and VASP agreed within 0.05 eV on a centre and 1 point on a share nine times in ten, but another choice of orbitals often changes a share by 10 to 60% of itself, and typically moves a centre by 0.1 eV, or by 0.3 for an early metal's d and 0.7 for a metal's p."}, "notes": ["Our DFT code projects the states on free atoms' orbitals, made orthogonal by Löwdin's method, and our own script averages over energy, so counts and shares are approximate.", "A shell's centre is the mean energy of the middle 80% of its filled states, over all its element's atoms, and its marks are the means around their 10% and 90% points. Its count includes its share of the bonds, so a formally empty shell has one too.", "Energies are from the Fermi level, and states are counted down to −12 eV, or −17 for Ba 5p, Sn 5s and Sn 5p. A shell may have gaps between its marks, so its centre is a mean and needn't be a level. Weight in a distant band can pull a mark far out, and the centre too.", "Densities of states are of both spins, and are converged to about 5%, except beside narrow peaks and in dips. Those at the Fermi level are averaged over about 0.1 eV, so beside a steep edge they take in its tail.", "The rest of the states lies in shells that aren't named, such as most elements' outer s, or in no orbital, as between the atoms. Most metals' empty p shells aren't projected on, so their neighbours' counts and shares take in part of that weight.", "The empty d shell of Ba is projected on for the shares, and not for the counts.", "The d shell of Ba is wide enough to take in part of the neighbours' states, so its weight at the Fermi level can be too high.", "These states are calculated without spin–orbit coupling, which would split Ba 5p and Sn 5p."], "caution": "The crystal's structure or ground state is in some doubt; see the notes after the results.", "values": {"filled_shells": {"Ba 5p": {"electrons_per_atom": 6.0, "centre_eV": -13.87, "lower_mark_eV": -14.3, "upper_mark_eV": -13.5}, "Pd 4d": {"electrons_per_atom": 9.5, "centre_eV": -2.69, "lower_mark_eV": -3.5, "upper_mark_eV": -1.8}, "Sn 5s": {"electrons_per_atom": 1.6, "centre_eV": -7.16, "lower_mark_eV": -7.8, "upper_mark_eV": -2.5}, "Sn 5p": {"electrons_per_atom": 3.5, "centre_eV": -1.98, "lower_mark_eV": -4.3, "upper_mark_eV": -0.3}}, "states_at_the_fermi_level_per_eV_per_atom": 0.55, "mean_states_per_eV_per_atom_in_ranges_from_the_fermi_level": {"−1.5 to 0 eV": 0.56, "−0.3 to 0 eV": 0.47, "0 to 0.3 eV": 0.52, "0 to 1.5 eV": 0.54}, "shares_at_the_fermi_level_percent": {"Sn 5p": 36, "Ba 5d": 30, "Pd 4d": 19, "Sn 5s": 1, "the rest": 14}, "states_at_the_fermi_level_per_eV_per_atom_of_its_element": {"Ba 5d": 0.42, "Pd 4d": 0.25, "Sn 5s": 0.032, "Sn 5p": 0.98}}, "structure": {"cell": {"a": 4.68, "b": 6.017, "c": 9.995}, "sites": [["Ba", "4i", 0, 0, 0.3007], ["Pd", "4g", 0, 0.2551, 0], ["Sn", "2b", 0, 0.5, 0.5]], "relaxed_in": "r²SCAN", "starting_structure": "a calculated one from the Alexandria database"}, "ground_state": {"method": "r²SCAN", "program": "our DFT code", "energy_above_hull_meV_per_atom": 56, "magnetic_order": "none"}, "notes_on_the_results": {"notes": ["Within 1.5 eV of the Fermi level the density of states, per eV and atom and averaged over about 0.1 eV, is highest (0.97) at +1.25 eV. Within 1.5 eV of the Fermi level it is lowest (0.25) at +0.90 eV.", "The remaining notes are on the crystal's structure and ground state.", "The crystal lies 56 meV per atom above another structure of this formula, one built by analogy with a form of Sr₂Pd₂Al, in space group Fdd2."]}, "run_times": {"this_property": ["Our DFT code, r²SCAN single point with density of states, 2 runs (5 atoms, 9×9×9 k-mesh, 16×16×16 k-mesh for the density of states): 15 to 33 s each on 16 vCPUs.", "Of these, the runs added for the analysis of the shells (methods run: r²SCAN) used 8.8 vCPU-minutes.", "Of these, the runs added for the analysis of the Fermi level (methods run: r²SCAN) used 4.0 vCPU-minutes.", "A calculation may also rest on runs that weren't added for it."]}}